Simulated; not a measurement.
{"formula": "UNp4S10", "space_group": "I4/m", "property": "effective masses", "method": {"name": "r²SCAN without spin–orbit coupling or phonons, as the bare bands' conductivity masses, averaged over each edge's carriers at 300 K", "program": "The DFT code and BoltzTraP2 26.3.1"}, "notes": ["A carrier's mass is the harmonic mean over directions.", "The distance to the next band is the least at one k-point, among the states within 0.1 eV of the edge.", "A density-of-states mass is that of one band with both spins which would hold as many carriers.", "Spin–orbit coupling splits a degenerate valence top, and can make the holes' density-of-states mass lighter.", "The moments are held in their order, which a real crystal may have lost at 300 K. Another order, even of nearly the same energy, can halve or double a heavy mass.", "In reality an actinide's 5f bands are much changed by spin–orbit coupling and by correlation, which are left out, so the figures for any edge that is made of them are only a rough guide.", "Coordinates of k are in the reciprocal axes of the conventional cell.", "The remaining notes are on the crystal's structure and ground state.", "A partly filled 5f shell has several states in r²SCAN, and a calculation can end in one that is up to 0.1 eV per atom above the lowest, with another gap and another ranking of the magnetic orders.", "The ground state's moments on uranium and neptunium are the spins alone, without the orbital moments that spin–orbit coupling brings. The real moments on uranium and neptunium, and their order, may be quite different, or they may vanish.", "r²SCAN puts the filled 5f levels of uranium and neptunium too high and the empty ones too low, so the real gap may be much wider than r²SCAN's.", "With spin–orbit coupling a gap in r²SCAN is usually too narrow, so it needn't be nearer the real one than the gap without.", "r²SCAN can choose the wrong magnetic order, or give one to a crystal that really has none."], "caution": "Some of these results are doubtful; see the notes after them.", "structure": {"cell": {"a": 10.283, "c": 6.486}, "sites": [["U", "2a", 0, 0, 0], ["Np", "8h", 0.1996, 0.4003, 0], ["S", "4d", 0, 0.5, 0.25], ["S", "16i", 0.0997, 0.2009, 0.2494]], "relaxed_in": "r²SCAN", "starting_structure": "a calculated one from the Alexandria database"}, "values": {"electron_mass_mₑ": 7.6, "electron_masses_by_direction_mₑ": {"in the ab plane": 8.2, "along c": 6.8}, "electron_density_of_states_mass_mₑ": 7.1, "effective_density_of_conduction_states_at_300_K_per_cm3": 4.8e+20, "conduction_bottom_at": "zone-boundary point k = (0.5, 0.5, 0)", "distance_to_the_next_conduction_band_of_its_spin_eV": 0.01, "distance_to_the_conduction_bottom_of_the_other_spin_eV": 0.96, "hole_mass_mₑ": 6.8, "hole_masses_by_direction_mₑ": {"in the ab plane": 15, "along c": 3.2}, "hole_density_of_states_mass_mₑ": 10, "effective_density_of_valence_states_at_300_K_per_cm3": 8.2e+20, "valence_top_at": "near k = (0, 0, 0.62)", "distance_to_the_next_valence_band_of_its_spin_eV": 0.0, "distance_to_the_valence_top_of_the_other_spin_eV": 0.74}, "ground_state": {"method": "r²SCAN", "program": "dft", "energy_above_hull_meV_per_atom": 21, "magnetic_order": "ferromagnetic"}, "notes_on_the_results": {"notes": ["Spin–orbit coupling, which is left out, takes much of r²SCAN's gap, so the real masses may be far from these, and even several times lighter.", "Two bands of one spin meet at the valence top, to within 5 meV.", "HSE06 puts the conduction bottom at zone-boundary point k = (0.5, 0, 0.5), so the electrons' masses may differ from these.", "HSE06 puts the valence top near k = (0.5, 0.5, 0.33), so the holes' masses may differ from these.", "The gap of these bands, 0.37 eV, is well under HSE06's, 1.96, so their edges may be other states than the real ones, or have other shapes."], "on_the_method": {"known_error": "We have no test on magnets or on bands as narrow as its electrons' and holes', whose masses depend strongly on the functional, and whose real carriers often hop as small polarons."}}, "run_times": {"this_property": ["r²SCAN single point with band energies, 6 runs (15 atoms, 160 k-points, spin-polarised): from 83 s (bands at 1 k-point) to 3.3 min (bands at 192 k-points) on 16 vCPUs (Intel Xeon), summing to 14 min.", "BoltzTraP2, band interpolation and Boltzmann transport (15 atoms, 11 bands, 370 irreducible k-points): 6 s on 4 vCPUs (AMD EPYC).", "Together these used 3.6 vCPU-hours."]}}